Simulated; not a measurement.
{"formula": "Ra2LaBiO6", "space_group": "R-3", "property": "spin–orbit splittings at the band edges", "method": {"name": "r²SCAN with spin–orbit coupling", "program": "dft", "known_error": "In our tests on 11 semiconductors with no atom heavier than tellurium, r²SCAN's split-off energies were typically 5% under the measured ones (in Carrier and Wei, arXiv:cond-mat/0403409), while its gaps are usually too narrow, and its spin splittings have had only one test against measurement (Sakano et al., arXiv:1205.3005)."}, "notes": ["The bands, and so the gap, were made self-consistent with spin–orbit coupling, with no atom moved.", "The crystal has an inversion, which with time reversal keeps every level twofold, so no band's spins are split.", "Coordinates of k are in the reciprocal axes of the conventional cell.", "The remaining notes are on the crystal's structure and ground state.", "Nearly all the compounds of Ra from which the hull is built are copies of like elements' compounds, so a missing competing phase is likelier than usual.", "The gap in r²SCAN is typically 20 to 30% too narrow, by our tests."], "structure": {"cell": {"a": 6.308, "c": 15.329}, "sites": [["Ra", "6c", 0, 0, 0.2509], ["La", "3a", 0, 0, 0], ["Bi", "3b", 0, 0, 0.5], ["O", "18f", 0.0203, 0.4697, 0.246]], "relaxed_in": "r²SCAN", "starting_structure": "a guess, made by putting other elements into another crystal's structure, with its cell estimated from like compounds, by learned potentials and a fit to DFT's volumes"}, "values": {"r²SCAN_gap_without_the_coupling_eV": 2.74, "r²SCAN_gap_with_the_coupling_eV": 2.67, "valence_top_at": "zone-boundary point k = (0, 0, 1.5)", "conduction_bottom_at": "zone-boundary point k = (0, 0.5, 1)", "valence_spin_splitting_meV": 0, "valence_spin_splitting_coefficient_α_eV_Å": 0, "conduction_spin_splitting_meV": 0, "conduction_spin_splitting_coefficient_α_eV_Å": 0}, "ground_state": {"method": "r²SCAN", "program": "dft", "energy_above_hull_meV_per_atom": 0, "magnetic_order": "none"}, "notes_on_the_results": {"notes": ["Without the coupling, neither edge is a threefold level that lies clear of the other bands, so no split-off energy is given."]}, "run_times": {"this_property": ["r²SCAN+SOC single point with band energies (10 atoms, 4×4×4 k-mesh, with a search for the band edges over many further k-points): 1.9 min on 16 vCPUs (Intel Xeon)."]}}